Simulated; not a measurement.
{"formula": "Ba2CaSnTe4", "space_group": "P2/m", "property": "electronic permittivity and Born charges", "method": {"name": "HSE06 perturbation theory, with the ions held, on the structure from r²SCAN+rVV10", "program": "dft", "known_error": "In our tests of HSE06 on 19 crystals without moments, the electronic permittivity was typically 2% from the measured one, and at worst 35% too low."}, "notes": ["The indices and the reflectance, at normal incidence, hold well below the gap and above the vibrations, and the polarisability is by Clausius and Mossotti's relation. A single permittivity is a mean over directions, and the single index and the reflectance follow from the mean electronic permittivity. The principal indices are listed lowest first, and the birefringence is their spread.", "Tensors have x along a and y in the plane of a and b, and a Born tensor is that of the atom at its site's listed position, with a row for each direction of the field. An element's sites are numbered in the structure's order.", "The structure's stability wasn't tested in HSE06.", "The values leave out spin–orbit coupling.", "The remaining notes are on the crystal's structure and ground state.", "The gap in r²SCAN+rVV10 is typically 20 to 30% too narrow, by our tests."], "caution": "Some of these results are doubtful; see the notes after them.", "values": {"electronic_permittivity": 7.46, "refractive_index": 2.73, "principal_refractive_indices": [2.663, 2.731, 2.797], "birefringence": 0.134, "reflectance_below_the_gap": 0.215, "electronic_polarisability_Å3_per_formula_unit": 48.8, "electronic_permittivity_tensor": [[7.16, 0, -0.14], [0, 7.82, 0], [-0.14, 0, 7.39]], "born_charges_e": [{"site": "Ba1", "mean": 2.83, "tensor": [[3.19, 0, 0.19], [0, 2.32, 0], [0.21, 0, 2.98]]}, {"site": "Ba2", "mean": 2.42, "tensor": [[3.01, 0, 0.35], [0, 2.34, 0], [0.26, 0, 1.91]]}, {"site": "Ca", "mean": 2.25, "tensor": [[1.58, 0, -0.26], [0, 2.34, 0], [-0.18, 0, 2.84]]}, {"site": "Sn", "mean": 3.96, "tensor": [[3.33, 0, -0.48], [0, 4.9, 0], [-0.49, 0, 3.66]]}, {"site": "Te1", "mean": -2.71, "tensor": [[-3.0, 0, 0.47], [0, -2.37, 0], [0.55, 0, -2.77]]}, {"site": "Te2", "mean": -3.02, "tensor": [[-2.55, 0, -0.37], [0, -3.58, 0], [-0.45, 0, -2.92]]}]}, "structure": {"cell": {"a": 8.196, "b": 4.719, "c": 8.21, "beta": 109.31}, "sites": [["Ba", "1a", 0, 0, 0], ["Ba", "1f", 0, 0.5, 0.5], ["Ca", "1e", 0.5, 0.5, 0], ["Sn", "1g", 0.5, 0, 0.5], ["Te", "2m", 0.2755, 0, 0.7593], ["Te", "2n", 0.2747, 0.5, 0.2568]], "relaxed_in": "r²SCAN+rVV10", "starting_structure": "a calculated one from the Alexandria database"}, "ground_state": {"method": "r²SCAN+rVV10", "program": "dft", "energy_above_hull_meV_per_atom": 48, "magnetic_order": "none"}, "notes_on_the_results": {"notes": ["Those differ slightly, which adds to the error of any difference between the runs, and can by itself fail a check.", "The field's first k-mesh was too coarse, so HSE06's response is from a finer one."]}, "run_times": {"this_property": ["HSE06 single point (8 atoms, 18 k-points): 14 s on 16 vCPUs (Intel Xeon).", "HSE06 DFPT permittivity and Born charges with their ground state (8 atoms, 18 k-points): 18 min on 16 vCPUs (Intel Xeon).", "r²SCAN DFPT permittivity and Born charges with their ground state (8 atoms, 18 k-points): 4.3 min on 4 vCPUs (Intel Xeon).", "r²SCAN DFPT permittivity and Born charges with their ground state (8 atoms, 54 k-points, 250-point k-mesh for the density and further k-points of its own for the field's response): 1.9 min on 16 vCPUs (Intel Xeon).", "HSE06 DFPT permittivity and Born charges with their ground state (8 atoms, 54 k-points, further k-points of its own for the field's response): 6.6 min on 32 vCPUs (Intel Xeon).", "Together these used 9.3 vCPU-hours."]}}